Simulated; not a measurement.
{"formula": "KAsF6", "space_group": "R-3m", "property": "point defect", "of": {"defect": "Ba on K's site"}, "method": {"name": "HSE06 supercell at one k-point, with the atoms held where r²SCAN left them after a search in PBEsol, and corrected for its size", "program": "VASP 6.6.1, with our DFT code for the band gap and the permittivities, and pydefect 0.10.1 for the correction"}, "notes": ["Charges from +1 to −1 were calculated, in a supercell of 64 atoms whose images lie 9.8 Å apart. There, at one mean-value k-point, away from Γ, VASP relaxed eleven defect structures with PBEsol, and then, with r²SCAN, the best at each charge that the defect held. A relaxation stops, often at its first step in the second functional, once it is predicted to gain under 4 meV more in the first or 8 meV in the second, and that gain is counted. One that runs out of steps may have up to 50 meV left. The size correction (after Kumagai and Oba) uses a static permittivity of 4.6 to 5.3 by axis.", "This Ba has its usual valence at a charge of +1, so at −1 the last electrons may be trapped on the host's atoms beside it. Only the nearest neighbours are listed, so longer bonds may be left out.", "The remaining notes are on the crystal's structure and ground state.", "A measured crystal that otherwise matches it is reported with a distortion to a lower symmetry, which the calculated one lacks.", "The gap of a halide in r²SCAN is typically 25 to 35% too narrow, by our tests."], "caution": "Some of these results are doubtful; see the notes after them.", "values": {"host_band_gap_eV": 7.96, "stable_charges": [1, -1], "transition_levels": [{"charges": "+1/-1", "above_valence_band_eV": 6.3, "below_conduction_band_eV": 1.66}]}, "structure": {"cell": {"a": 7.376, "c": 7.153}, "sites": [["K", "3a", 0, 0, 0], ["As", "3b", 0, 0, 0.5], ["F", "18h", 0.1104, 0.8896, 0.6424]], "relaxed_in": "r²SCAN", "starting_structure": "a calculated one from the Materials Project"}, "ground_state": {"method": "r²SCAN", "program": "our DFT code", "energy_above_hull_meV_per_atom": 0, "magnetic_order": "none"}, "notes_on_the_results": {"notes": ["VASP then ran HSE06 on three of the defect's structures and on the perfect cell, with the atoms held. Those are the states that were stable in r²SCAN or might become so, and the hybrid hasn't tested any other charge. The valence-band top is the perfect cell's highest level, moved by r²SCAN's step from its k-point to the true top, and the gap of 8.0 eV is HSE06's by our DFT code.", "As the Fermi level rises through the gap, the defect's charge goes from +1 to −1. (+1/−1) lies 6.30 eV above the valence-band top and 1.66 eV below the conduction-band bottom. It takes more than one electron at once (negative U), and there the charge 0 lies 0.22 eV higher.", "Counting from the valence-band top, the study from r²SCAN's energies, in the same gap, has (+1/0) at 5.04 eV; (0/−1) unsettled at 7.46 eV. That study's energy at a charge of 0 isn't plain r²SCAN's, whose self-interaction tends to spread a carrier. The trapped electron's energy is taken from its orbital, as calculated in the same structure without that carrier. Not all of that study's levels are settled.", "At a charge of +1, it has 12 F at 2.80 to 2.87 Å, where K had 12 F at 2.85 to 2.92 Å. At a charge of −1, it has 12 F at 2.55 to 3.11 Å, where K had 12 F at 2.85 to 2.92 Å, and lies 0.3 Å off the site.", "With self-interaction taken out, the study in r²SCAN traps an electron 2.92 eV from the conduction-band bottom, at a charge of 0. Methods can differ by half an eV or more on such a carrier, even on one structure.", "HSE06 often makes so wide a gap too narrow, by a few tenths of an eV or, in the widest, by over 2 eV, so levels may lie further from one edge or both than is given, and one just inside the true gap may be missed.", "Another form of this crystal is 2 meV per atom lower, so this one may be unstable to a distortion that this supercell can't hold."], "on_the_method": {"known_error": "Twenty donors' levels were 0.13 eV from measured ones on average, but the eight deeper than 0.1 eV were 0.3 off and the worst 1.2."}}, "run_times": {"this_property": ["Our DFT code, r²SCAN single point (8 atoms, 100 k-points): 7 s on 4 vCPUs (AMD EPYC).", "Our DFT code, HSE06 single point (8 atoms, 54 k-points): 8 s on 16 vCPUs (AMD EPYC).", "Our DFT code, r²SCAN single point with band energies (8 atoms, 160 k-points, bands at 4 k-points): 10 s on 4 vCPUs (AMD EPYC).", "Our DFT code, r²SCAN DFPT Γ-point phonons, permittivity and Born charges with their ground state (8 atoms, 100 k-points, further k-points of its own for the field's response): 16 s on 16 vCPUs (AMD EPYC).", "pydefect, finite-size charge corrections, 16 runs: 2 to 4 s each on 4 vCPUs (AMD EPYC), summing to 38 s.", "Its runs, timed or not, include those on the perfect crystal, and the semilocal search for the defect's structures."]}}